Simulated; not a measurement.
{"formula": "K2MgBr6", "space_group": "C2/m", "property": "band gap", "method": {"name": "HSE06, without phonons or spin–orbit coupling", "program": "dft", "known_error": "In our tests HSE06 closed several narrow gaps, of up to 0.3 eV, and an optical one of 0.75 eV. A zero can also be false where the real crystal has a lower symmetry."}, "notes": ["The calculation keeps the crystal's symmetry, so it could miss a gap that needs orbitals or charges to order, or atoms to pair."], "caution": "The crystal's structure or ground state is in some doubt; see the notes after the results.", "structure": {"cell": {"a": 13.318, "b": 5.847, "c": 7.49, "beta": 104.33}, "sites": [["K", "4i", 0.3345, 0, 0.2778], ["Mg", "2a", 0, 0, 0], ["Br", "4i", 0.1622, 0, 0.8819], ["Br", "8j", 0.0982, 0.2527, 0.3035]], "relaxed_in": "r²SCAN+rVV10", "starting_structure": "a calculated one from the Alexandria database"}, "values": {"band_gap_eV": 0.0}, "ground_state": {"method": "r²SCAN+rVV10", "program": "dft", "energy_above_hull_meV_per_atom": 110, "band_gap_eV": 0.0, "magnetic_order": "none"}, "notes_on_the_results": {"notes": ["The remaining notes are on the crystal's structure and ground state.", "In our runs, under 1% of the halogen-rich crystals that began from a measured structure were metals without moments. So the real crystal may distort, split its valences or take moments, and have a gap, though HSE06 seldom opened one in such a metal's own structure."]}, "run_times": {"this_property": ["HSE06 single point with band energies (9 atoms, 50 k-points, bands at 8 k-points): 25 s on 16 vCPUs (Intel Xeon)."]}}